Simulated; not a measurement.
{"formula": "GeSe2", "space_group": "Fdd2", "property": "point defect", "of": {"defect": "F on Se's site", "site": ["Se", "16b", 0.0579, 0.1288, 0.6748]}, "method": {"name": "DD-RSH-CAM supercell at one k-point, with the atoms held where r²SCAN+rVV10 left them after a search in PBEsol, and corrected for its size", "program": "VASP 6.6.1, with our DFT code for the band gap and the permittivities, and pydefect 0.10.1 for the correction", "known_error": "Seventeen donors' levels were 0.19 eV from measured ones on average, but the six deeper than 0.1 eV were 0.4 off and the worst 1.7."}, "notes": ["Only the nearest neighbours are listed, so longer bonds may be left out.", "The remaining notes are on the crystal's structure and ground state.", "The gap in r²SCAN+rVV10 is typically 20 to 30% too narrow, by our tests."], "caution": "Some of these results are doubtful; see the notes after them.", "values": {"host_band_gap_eV": 3.01, "stable_charges": [1, 0, -1], "transition_levels": [{"charges": "+1/0", "above_valence_band_eV": 1.62, "below_conduction_band_eV": 1.39}, {"charges": "0/-1", "above_valence_band_eV": 1.89, "below_conduction_band_eV": 1.12}]}, "structure": {"cell": {"a": 12.382, "b": 23.671, "c": 7.163}, "sites": [["Ge", "8a", 0, 0, 0], ["Ge", "16b", 0.1235, 0.1383, -0.0163], ["Se", "16b", 0.0484, 0.0746, 0.2051], ["Se", "16b", 0.0579, 0.1288, 0.6748], ["Se", "16b", 0.0866, 0.2306, 0.0891]], "relaxed_in": "r²SCAN+rVV10", "starting_structure": "a calculated one from the Materials Project"}, "ground_state": {"method": "r²SCAN+rVV10", "program": "our DFT code", "energy_above_hull_meV_per_atom": 11, "magnetic_order": "none"}, "notes_on_the_results": {"notes": ["Charges from +1 to −1 were calculated, in a supercell of 54 atoms whose images lie 12.4 Å apart. There, at one mean-value k-point, away from Γ, VASP relaxed eleven defect structures with PBEsol, and then, with r²SCAN+rVV10, the best at each charge that the defect held. A relaxation stops, often at its first step in the second functional, once it is predicted to gain under 4 meV more in the first or 8 meV in the second, and that gain is counted. One that runs out of steps may have up to 50 meV left. The size correction (after Kumagai and Oba) uses a static permittivity of 6.5 to 9.6 by axis. Of three sites it is on the one that is lowest at a charge of +1, by 0.03 and 0.17 eV in PBEsol. Its other charges were started only there, and on another site its levels may differ.", "VASP then ran DD-RSH-CAM on three of the defect's structures and on the perfect cell, with the atoms held. Those are the states that were stable in r²SCAN or might become so, and the hybrid hasn't tested any other charge. The valence-band top is the perfect cell's highest level, moved by r²SCAN's step from its k-point to the true top, and the gap of 3.0 eV is DD-RSH-CAM's by our DFT code. DD-RSH-CAM's share of exact exchange falls from 100% at short range to 16% at long range, which is the inverse of the crystal's electronic permittivity, and is half way between at 0.4 Å.", "As the Fermi level rises through the gap, the defect's charge goes from +1 to 0, then −1. (+1/0) lies 1.62 eV above the valence-band top and 1.39 eV below the conduction-band bottom. (0/−1) lies 1.89 eV above the valence-band top and 1.12 eV below the conduction-band bottom.", "Counting from the valence-band top, the study from r²SCAN+rVV10's energies, in HSE06's gap of 2.5 eV, has (+1/0) at 1.30 eV; (0/−1) at 1.38 eV. That puts (+1/0) 1.19 eV and (0/−1) 1.10 eV below HSE06's conduction-band bottom.", "At a charge of +1, it has 2 Ge at 1.92 to 2.11 Å, where Se had 2 Ge at 2.36 Å, and lies 0.7 Å off the site, and one Se atom has moved 1.0 Å off its site. At a charge of 0, with one unpaired electron and 71% of the atoms' spin on one Ge and two Se, it has 2 Ge at 1.79 to 2.46 Å, where Se had 2 Ge at 2.36 Å, and lies 0.7 Å off the site, and one Se atom has moved 0.8 Å off its site. At a charge of −1, it has 1 Ge at 1.80 Å, where Se had 2 Ge at 2.36 Å (of which 1 Ge is now 3.03 Å away), and lies 0.7 Å off the site, and one Ge atom has moved 0.7 Å towards the defect's site.", "At a charge of −1, DD-RSH-CAM leaves a force of 1.0 eV/Å, net of any in the perfect cell, on an atom, so that state might gain up to some tenths of an eV by relaxing.", "The remaining notes are on the crystal's structure and ground state.", "The crystal lies 11 meV per atom above another structure of this formula, one from the Materials Project in space group I-42d."]}, "run_times": {"this_property": ["Our DFT code, r²SCAN DFPT permittivity and Born charges with their ground state (18 atoms, 32 k-points, further k-points of its own for the field's response): 3.3 min on 4 vCPUs (AMD EPYC 9R45).", "Our DFT code, RPA@r²SCAN dielectric matrix at one q-point with its ground state (18 atoms, 3 k-points, 2,189 empty bands, 100 eV screening cutoff): 2.7 min on 16 vCPUs (AMD EPYC).", "Our DFT code, DD-RSH-CAM single point (18 atoms, 21 k-points): 2.4 min on 16 vCPUs (AMD EPYC).", "Our DFT code, DD-RSH-CAM's screened stand-in single point with band energies (18 atoms, 21 k-points, bands at 3 k-points): 5.4 min on 16 vCPUs (AMD EPYC).", "Our DFT code, r²SCAN single point, 2 runs (18 atoms): 23 s (21 k-points) and 60 s (81 k-points) on 4 vCPUs (Intel Xeon 6975P-C).", "Our DFT code, r²SCAN single point with band energies, 5 runs (18 atoms): from 23 s (21 k-points, bands at 10 k-points) to 1.7 min (63 k-points, bands at 4 k-points) on 4 vCPUs, summing to 4.9 min.", "Our DFT code, HSE06 single point with band energies (18 atoms, 21 k-points, bands at 3 k-points): 3.7 min on 16 vCPUs (AMD EPYC).", "Our DFT code, r²SCAN DFPT Γ-point phonons, permittivity and Born charges with their ground state (18 atoms, 32 k-points, further k-points of its own for the field's response): 9.2 min on 4 vCPUs (AMD EPYC).", "pydefect, finite-size charge corrections, 12 runs: 2 to 4 s each on 4 vCPUs, summing to 28 s.", "Its runs, timed or not, include those on the perfect crystal, and the semilocal search for the defect's structures."]}}